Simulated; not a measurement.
{"step": "Si(CH3)2(N(CH3)2)* → Si(CH3)(N(CH3)2)* + CH3*", "face": "Mo(110)", "about": "Part of a network of reactions for the thermal atomic layer deposition of Mo on itself. The slab was cut from the crystal at rev-vdW-DF2's lattice (a = 3.149 Å), and is 6.7 Å thick, with its lowest 50% of atoms held. In rev-vdW-DF2's tests of this slab with Cl, CO and an adatom, a finer k-mesh than the energies' moved an energy of adsorption by up to 0.03 eV (1.5%), a wider cell (where the site was the same) by 0.02 eV (0.8%), and more held layers by 0.02 eV (0.9%), where the percentages are of those energies' mean size. ", "method": "Plane-wave PAW DFT in our DFT code. rev-vdW-DF2 made the structures and vibrations, from starts that learned potentials proposed, and r²SCAN+rVV10, optB88-vdW and RPBE are single points on those structures. optB88-vdW is close kin to rev-vdW-DF2, so their agreement shows little, and RPBE has no dispersion, so it binds large fragments too weakly. A star marks what is adsorbed. Each fragment is alone in its cell on a clean face, where a film that grows is crowded and rough. Energies are electronic, with no zero-point energy unless they say so. The slab is Mo64, with its lowest 32 atoms held, in a cell of 1.12 nm² by 25 Å, with a dipole correction. Its k-mesh is 2×2 shifted for structures and 3×3 for energies, which are extrapolated from a Gaussian smearing of 0.2 eV. Each energy had a search for lower electronic states. rev-vdW-DF2's also tested for a magnet, and the other methods have spin only where it found one. Wavenumbers are with the slab held still, so by the reduced mass the stretch of a bond to one of its atoms is too low, by up to about half where that atom is much the lighter. Reactants and products are each at their lowest found, and apart, from runs that aren't among those timed here. Atoms count as bonded within 1.22 times the sum of their covalent radii plus 0.1 Å, and hollows of different stacking aren't told apart.", "search": "The learned potential PET-MAD began 18 scans and 40 guesses with the bonds half made, and refined the lowest, which it also tried at 24 other places. Another learned potential climbed from 32 copies of the lowest tops. DFT tried 4 of the lowest paths, and a lower one may exist. Moves between sites and conformers are taken to be faster than the step. One calculator jumped between all these structures, which is the likely cause of any warning on its trajectory's energy.", "known_errors": ["Against 15 barriers of small molecules on Ru, Rh, Ir and NiAl, derived from measurements (three are those of functionals that match molecular beams, one of them RPBE), the mean absolute error was 0.41 eV (46% of the mean size) in rev-vdW-DF2, 0.50 (55%) in r²SCAN+rVV10, 0.35 (39%) in optB88-vdW and 0.16 (18%) in RPBE. On average rev-vdW-DF2 put the 7 from the gas 0.56 eV (77%) too low, the 5 splittings on the surface 0.29 eV (31%) too low and the 3 recombinations 0.28 eV (22%) too high. In rev-vdW-DF2, 29 differences between them of over 0.2 eV (0.87 on average) were 58% off, and 86% had the right sign. So rev-vdW-DF2 missed our pass mark (0.2 eV and 25%, with differences under 50% off and 85% right in sign). RPBE met it. Trends between faces are barely tested. No measured case had a halogen, a precursor or a large ligand, or was on Mo or a silicide.", "A random 162 steps were searched again on PET-MAD alone, about three times as hard and from another seed. In rev-vdW-DF2 its top was over 0.1 eV lower (about 14% of a typical barrier) in 24, and that much higher in 11. Only 10 of the lower ones were converged saddles that lead to the products, and those were at most 0.5 eV lower.", "As a test of the program alone, VASP made r²SCAN+rVV10 single points on the same structures for 1099 steps of smaller fragments without spin. Its barriers differed from our DFT code's by a mean 0.004 eV (0.6% of their mean size), and by at most 0.03."], "outcome": "The top is a saddle that was converged on DFT's forces, with a negative curvature along its mode. DFT relaxations from its two sides gave the structures before and after it. Those could stop at 0.05 eV/Å, so either may be a shelf and no true minimum.", "top_above_the_reactants_eV": {"rev-vdW-DF2": 0.57, "r²SCAN+rVV10": 0.6, "optB88-vdW": 0.61, "RPBE": 0.63, "range": "0.06 eV, 10% of their mean size (0.04 eV without RPBE)"}, "reaction_energy_eV": {"rev-vdW-DF2": -0.4, "r²SCAN+rVV10": -0.43, "optB88-vdW": -0.31, "RPBE": -0.38, "range": "0.12 eV, 32% of their mean size (0.12 eV without RPBE)", "signs": "agree"}, "rates": {"about": "By transition-state theory, at kT/h over the highest in free energy of the top and the two sides, with no tunnelling, diffusion or count of equivalent paths. Where two fragments meet, a constant is per site, and is to be multiplied by both coverages. The adsorbate's atoms vibrate harmonically on a rigid slab, with imaginary modes and those under 50 cm⁻¹ raised to that, which understates the entropy of what is loosely bound.", "°C": [200, 300, 400], "forward": {"rev-vdW-DF2_zero_point_change_to_the_top_eV": -0.05, "rev-vdW-DF2_prefactor_over_the_top_at_300_°C_per_s": "5.6e+12", "log10_rate_constant_per_s": {"rev-vdW-DF2": [7.2, 8.2, 9.0], "r²SCAN+rVV10": [6.9, 8.0, 8.7], "optB88-vdW": [6.8, 7.9, 8.7], "RPBE": [6.6, 7.7, 8.5], "range": [0.6, 0.5, 0.5], "range_without_RPBE": [0.4, 0.3, 0.3]}}, "backward": {"rev-vdW-DF2_zero_point_change_to_the_top_eV": 0.04, "rev-vdW-DF2_prefactor_over_the_top_at_300_°C_per_s": "2.0e+12", "log10_rate_constant_per_s": {"rev-vdW-DF2": [1.6, 3.5, 4.8], "r²SCAN+rVV10": [0.9, 2.9, 4.3], "optB88-vdW": [2.1, 3.9, 5.1], "RPBE": [1.1, 3.0, 4.4], "range": [1.2, 1.0, 0.8], "range_without_RPBE": [1.2, 1.0, 0.8]}}}, "in_rev-vdW-DF2": {"apart": {"Si(CH3)2(N(CH3)2)*": "N to 1 Mo; Si to 3 Mo; C to 1 Mo", "CH3*": "C to 3 Mo", "Si(CH3)(N(CH3)2)*": "Si to 4 Mo; N to 1 Mo"}, "along_the_path": {"before": {"eV_against_the_top_on_the_structures_mesh": -0.54, "parting_Si10–C11_Å": 1.92, "bonded": "N to 1 Mo; Si to 3 Mo; C to 1 Mo"}, "top": {"eV_against_the_top_on_the_structures_mesh": 0.0, "parting_Si10–C11_Å": 2.31, "bonded": "N to 1 Mo; Si to 3 Mo; C to 1 Mo"}, "after": {"eV_against_the_top_on_the_structures_mesh": -0.42, "parting_Si10–C11_Å": 3.12, "bonded": "N to 1 Mo; Si to 3 Mo; C to 2 Mo; H to 1 Mo"}}, "at_the_top": {"bonds_to_the_slab_Å": {"N5–Mo(s)": [2.31], "Si10–Mo(s)": [2.52, 2.56, 2.75], "C11–Mo(s)": [2.4]}, "own_bonds_Å": {"C1–N5": 1.47, "N5–C6": 1.48, "N5–Si10": 1.85, "Si10–C11": 2.31, "Si10–C15": 1.89}, "bader_charge_e": -0.47, "bader_charges_e": {"C1": 0.31, "N5": -1.36, "C6": 0.29, "Si10": 1.41, "C11": -0.47, "C15": -0.69}, "work_function_eV": {"clean": 4.84, "with_it": 3.84}, "d_band_centre_of_the_bonded_atoms_when_clean_eV": -0.21, "largest_move_of_a_slab_atom_Å": 0.15, "wavenumbers_cm-1": "246i 63 93 114 138 173 179 189 200 212 258 268 278 306 354 360 384 452 551 622 663 670 745 765 890 1009 1067 1092 1125 1195 1199 1222 1320 1372 1381 1390 1403 1406 1411 1425 1434 1441 2542 2817 2888 2895 2907 2929 2943 2965 3004 3009 3012 3025", "structure_Å": "C1 0.00 0.00 2.93; H2 -0.90 -0.29 2.36; H3 -0.18 -0.28 3.99; H4 0.09 1.10 2.87; N5 1.21 -0.64 2.41; C6 2.36 -0.22 3.26; H7 2.16 -0.44 4.32; H8 2.52 0.87 3.14; H9 3.27 -0.73 2.94; Si10 1.19 -2.46 2.06; C11 -1.02 -3.07 2.30; H12 -0.89 -2.39 3.17; H13 -0.98 -4.10 2.70; H14 -2.10 -2.84 2.08; C15 1.66 -3.29 3.69; H16 2.74 -3.18 3.87; H17 1.12 -2.87 4.56; H18 1.45 -4.37 3.62; Mo(s) 1.67 -0.54 0.15; Mo(s) 2.61 -3.12 0.04; Mo(s) -0.18 -3.13 0.05"}}, "run_times": ["a search for a fragment's poses with the learned potential PET-MAD (82 atoms): 405 s on 16 vCPUs (AMD EPYC).", "a search for a step's saddles with the learned potential PET-MAD (82 atoms): 858 s on 16 vCPUs (Intel Xeon).", "rev-vdW-DF2 search for a saddle and its ends in our DFT code, with the learned potential PET-MAD choosing the steps, 2 runs (82 atoms): 946 to 988 s each on 16 vCPUs (Intel Xeon).", "rev-vdW-DF2 relaxation of a slab in our DFT code (64 atoms): 29 s on 16 vCPUs (AMD EPYC).", "rev-vdW-DF2 single point on a slab in our DFT code, with a search for lower electronic states, 3 runs (64 to 82 atoms): 20 to 1,353 s each on 16 vCPUs (AMD EPYC, Intel Xeon).", "r²SCAN+rVV10 single point on a slab in our DFT code, with a search for lower electronic states, 2 runs (64 to 82 atoms): 164 to 166 s each on 16 vCPUs (AMD EPYC).", "optB88-vdW single point on a slab in our DFT code, with a search for lower electronic states, 2 runs (64 to 82 atoms): 41 to 102 s each on 16 vCPUs (AMD EPYC, Intel Xeon).", "RPBE single point on a slab in our DFT code, with a search for lower electronic states, 2 runs (64 to 82 atoms): 45 s each on 16 vCPUs (AMD EPYC).", "searches for saddles and their ends with a learned potential, and not DFT (82 atoms): 17 s on one shared H100.", "rev-vdW-DF2 force constants of an adsorbate by finite differences in our DFT code, 3 runs (82 atoms): 476 to 977 s each on 16 vCPUs (AMD EPYC, Intel Xeon)."]}